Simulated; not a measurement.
{"material": "amorphous SiO₂/largely crystalline HfO₂ with an oxide layer of La", "family": "dipole layers between amorphous silica and largely crystalline hafnia", "design": {"dopant": "La", "codopant": null, "share": 50}, "added_cations_1e14_per_cm2": {"La": 7.26}, "method": "Learned potentials made this structure. NEP89 quenched the two films, and PET-MAD relaxed them, and then, with every mass set to 25 u, melted the middle of the stack at 5000 K, held it at 3200 K for 4.5 ps, cooled it to 1400 K in 9 ps and then to 100 K, and relaxed it. r²SCAN at 500 eV (PAW, Γ point, dipole correction) then relaxed it for up to 12 steps, towards 0.12 eV/Å. Atoms tagged 0 stayed where the potentials put them, and those tagged 2 moved as one body. The undoped stacks' and crystalline oxides' values were calculated beforehand in the DFT code, with the same PAW files. A threshold shift is the vacuum step of a blank, which is the same stack with a layer of HfO₂, less this stack's.", "check_against_measurements": "This method missed its check: for six elements, differences between mean shifts were 0.32 V off, where 0.25 was allowed and predicting no change gives 0.44. That supports a large change's direction, and not its size. The other quantities are unchecked.", "limits": "There is no silicon channel, gate metal or fixed charge, and the layer was put at the interface by hand. The potentials have no explicit long-range electrostatics. PET-MAD's energies favour large dipoles more than r²SCAN's do, so it probably exaggerates differences between layers. The slab's free faces can set its gap. The melt's height is fixed by an assumed volume for each oxide, which the added thickness mostly repeats.", "note": "This is one small glass. Its step scatters from glass to glass by 0.6 to 1.2 V, depending on the layer, so only the mean of many is a prediction. A state's shares are as the DFT code divides it among the atoms, and another division would give other shares.", "zero_of_the_shifts": "The blank only adds HfO₂ to HfO₂, which should shift nothing, yet its vacuum step lies 0.26 ± 0.05 V from that of the stack with no layer, for an unknown cause. So the zero of these shifts is unsure by about that much, and those from the blank were mostly more negative than the measured ones.", "threshold_shift_of_all_cells_V": {"mean": -0.573, "standard_error": 0.06, "cells": 127, "mean_from_the_stack_with_no_layer": -0.309}, "r2SCAN": {"vacuum_step_hafnia_less_silica_eV": -0.794, "slab_gap_eV": 4.399, "highest_filled_state_shares": {"O": 0.95, "Si": 0.0, "Hf": 0.05, "La": 0.0}, "lowest_empty_state_shares": {"O": 0.49, "Si": 0.02, "Hf": 0.12, "La": 0.36}, "threshold_shift_V": -0.174, "largest_force_left_eV_per_angstrom": 0.117, "dopants": {"La": {"effective_coordination_number": 5.25, "oxygen_bond_angstrom": 2.421, "share_of_its_oxygens_on_Si": 0.29, "share_of_its_oxygens_on_Hf": 0.77}}, "Si_O_Si_bridges": 44, "oxygens_on_one_Si": 8, "O_O_bonds": 0}, "structure_from_the_learned_potentials": {"cell_angstrom": [10.5, 10.5, 29.0], "elements": "O O O Si O O Si O O Si Si Si O O Si Si O Si O Si O Si Si Si O O Si O Si O O O Si Si O O Si O O Si O O Si O O O O O O O O O O Si O Si Si O O Si O O O O O O O O Si O O O O Hf Hf O O O O O O O O Hf Hf O O Hf O O O Hf O O O O Hf Hf O O O O Hf O Hf O O O Hf O Hf Hf O O O O O Hf Hf Hf O O O Hf Hf O O Hf O Hf O O O Hf O Hf O O O O Hf O Hf O O La O O O La O La O O O O La La La O La O La O", "tags": "01101111001111000100001000001101110101111011110100001100111001111000101021211221222121121211111111222211122221221211122112212211122222112112221111111111111111111111", "positions_angstrom": [[9.99, 1.163, 5.248], [0.077, 0.259, 9.557], [3.632, 8.542, 13.316], [6.334, 0.602, 7.038], [10.187, 8.269, 9.224], [8.469, 9.809, 10.551], [8.92, 2.868, 10.507], [2.892, 0.633, 11.75], [8.33, 4.993, 7.741], [7.31, 4.896, 9.005], [0.536, 1.705, 9.073], [4.609, 8.8, 9.737], [8.232, 1.789, 9.545], [10.496, 2.752, 10.25], [10.016, 8.405, 7.629], [2.273, 7.023, 6.858], [2.165, 5.665, 5.96], [6.591, 7.27, 11.141], [5.89, 4.426, 8.324], [10.462, 2.546, 6.037], [2.137, 4.033, 8.03], [7.879, 7.685, 5.815], [4.335, 3.646, 10.927], [8.198, 4.75, 6.124], [9.816, 9.944, 7.128], [5.176, 10.099, 6.486], [4.969, 8.501, 6.708], [7.59, 0.715, 6.02], [6.688, 2.303, 12.1], [6.88, 6.259, 9.895], [8.616, 7.689, 7.252], [5.853, 3.597, 11.526], [1.967, 4.902, 12.001], [10.069, 9.448, 10.347], [2.608, 6.528, 8.383], [8.276, 4.278, 10.138], [9.007, 10.452, 5.803], [3.176, 3.764, 12.077], [3.968, 4.859, 9.913], [7.468, 0.4, 9.921], [9.08, 9.76, 13.654], [3.49, 7.952, 6.264], [3.801, 7.419, 12.168], [0.358, 9.087, 11.672], [6.495, 0.944, 11.171], [6.187, 1.994, 13.605], [8.546, 9.016, 5.051], [0.843, 4.593, 13.094], [6.987, 0.029, 8.403], [0.841, 7.789, 6.908], [8.214, 6.169, 5.281], [1.482, 3.083, 5.677], [3.551, 7.97, 10.651], [8.052, 8.538, 13.478], [6.249, 7.796, 5.97], [5.566, 3.624, 6.926], [2.53, 5.135, 9.184], [7.878, 7.537, 12.128], [2.128, 1.563, 9.191], [2.477, 4.132, 6.445], [10.492, 2.224, 7.62], [8.322, 2.668, 12.047], [6.024, 8.705, 10.563], [4.051, 10.283, 9.518], [2.709, 6.273, 12.514], [5.664, 2.043, 7.238], [4.088, 3.887, 6.297], [4.992, 8.235, 8.297], [3.245, 1.004, 10.224], [6.736, 4.058, 5.877], [1.497, 5.115, 10.445], [9.41, 3.754, 5.694], [3.529, 0.275, 21.935], [8.482, 0.324, 19.866], [2.116, 5.531, 22.42], [5.342, 6.802, 12.139], [6.635, 4.949, 13.939], [8.737, 2.033, 23.899], [8.739, 9.029, 23.901], [2.406, 5.397, 20.209], [1.001, 0.282, 22.134], [6.252, 3.783, 22.135], [0.679, 9.032, 23.946], [9.597, 3.373, 16.851], [10.033, 0.281, 23.527], [5.307, 4.018, 19.175], [6.052, 2.234, 16.405], [2.117, 9.031, 22.42], [8.613, 3.066, 15.118], [8.738, 5.533, 23.902], [2.723, 0.403, 15.164], [9.027, 3.552, 19.877], [7.416, 2.119, 20.303], [4.217, 5.586, 15.186], [10.158, 4.471, 18.613], [5.31, 6.946, 18.642], [6.189, 2.219, 18.389], [5.533, 3.911, 15.2], [8.78, 7.276, 21.942], [3.487, 9.029, 23.893], [8.781, 0.277, 21.944], [0.679, 2.032, 23.948], [0.102, 0.288, 17.549], [9.796, 9.611, 18.939], [3.298, 3.722, 19.543], [6.253, 0.284, 22.134], [3.528, 3.779, 21.937], [1.0, 3.781, 22.132], [4.78, 7.281, 23.522], [1.033, 7.276, 14.96], [7.369, 9.032, 22.427], [2.115, 2.033, 22.419], [10.298, 9.43, 16.128], [5.927, 2.032, 23.948], [7.848, 5.4, 20.212], [2.077, 0.303, 17.985], [6.581, 9.172, 13.814], [4.78, 0.28, 23.52], [10.033, 3.781, 23.526], [3.158, 0.246, 19.718], [2.382, 2.082, 20.311], [1.002, 7.281, 22.134], [6.254, 7.283, 22.136], [2.841, 1.889, 16.679], [4.78, 3.781, 23.521], [5.927, 5.531, 23.949], [2.071, 9.132, 20.299], [10.108, 7.336, 16.278], [4.538, 9.396, 19.196], [7.367, 2.033, 22.426], [3.486, 2.03, 23.89], [3.488, 5.533, 23.891], [0.68, 5.53, 23.946], [10.033, 7.281, 23.526], [6.246, 9.058, 16.552], [6.69, 5.506, 18.483], [3.53, 7.277, 21.935], [7.824, 3.568, 18.159], [7.96, 7.17, 18.0], [8.778, 3.78, 21.944], [7.368, 5.532, 22.428], [5.927, 9.034, 23.948], [6.33, 8.773, 18.485], [9.899, 1.752, 19.431], [8.965, 1.314, 17.015], [5.881, 7.194, 15.153], [4.203, 1.696, 18.457], [6.913, 0.326, 18.542], [6.376, 5.14, 16.567], [2.103, 5.019, 15.296], [0.837, 2.26, 16.562], [9.569, 7.264, 19.683], [10.041, 5.205, 15.914], [7.573, 8.963, 20.263], [3.649, 2.976, 15.154], [0.699, 7.231, 17.921], [2.995, 7.37, 19.21], [8.863, 4.875, 13.771], [1.021, 9.347, 13.827], [2.744, 3.819, 17.64], [4.264, 0.338, 13.556], [8.443, 7.381, 14.646], [7.666, 0.674, 15.3], [4.283, 2.244, 10.172]]}, "structure_after_r2SCAN": {"cell_angstrom": [10.5, 10.5, 29.0], "elements": "O O O Si O O Si O O Si Si Si O O Si Si O Si O Si O Si Si Si O O Si O Si O O O Si Si O O Si O O Si O O Si O O O O O O O O O O Si O Si Si O O Si O O O O O O O O Si O O O O Hf Hf O O O O O O O O Hf Hf O O Hf O O O Hf O O O O Hf Hf O O O O Hf O Hf O O O Hf O Hf Hf O O O O O Hf Hf Hf O O O Hf Hf O O Hf O Hf O O O Hf O Hf O O O O Hf O Hf O O La O O O La O La O O O O La La La O La O La O", "tags": "01101111001111000100001000001101110101111011110100001100111001111000101021211221222121121211111111222211122221221211122112212211122222112112221111111111111111111111", "positions_angstrom": [[9.99, 1.163, 5.248], [0.093, 0.235, 9.536], [3.644, 8.431, 13.266], [6.334, 0.602, 7.038], [10.175, 8.25, 9.217], [8.5, 9.82, 10.554], [8.937, 2.853, 10.45], [2.996, 0.68, 11.677], [8.33, 4.993, 7.741], [7.31, 4.896, 9.005], [0.554, 1.677, 9.057], [4.635, 8.849, 9.717], [8.262, 1.792, 9.468], [10.515, 2.712, 10.248], [10.016, 8.405, 7.629], [2.273, 7.023, 6.858], [2.165, 5.665, 5.96], [6.537, 7.211, 11.102], [5.89, 4.426, 8.324], [10.462, 2.546, 6.037], [2.137, 4.033, 8.03], [7.879, 7.685, 5.815], [4.334, 3.703, 10.843], [8.198, 4.75, 6.124], [9.816, 9.944, 7.128], [5.176, 10.099, 6.486], [4.969, 8.501, 6.708], [7.59, 0.715, 6.02], [6.623, 2.307, 11.94], [6.868, 6.253, 9.844], [8.616, 7.689, 7.252], [5.876, 3.64, 11.372], [1.934, 4.864, 11.943], [10.103, 9.428, 10.345], [2.608, 6.528, 8.383], [8.306, 4.281, 10.124], [9.007, 10.452, 5.803], [3.206, 3.796, 12.022], [3.957, 4.945, 9.88], [7.517, 0.398, 9.88], [9.12, 9.45, 13.556], [3.49, 7.952, 6.264], [3.727, 7.39, 12.044], [0.433, 9.037, 11.624], [6.475, 0.939, 11.049], [6.052, 1.948, 13.404], [8.546, 9.016, 5.051], [0.817, 4.447, 13.005], [6.987, 0.029, 8.403], [0.841, 7.789, 6.908], [8.214, 6.169, 5.281], [1.482, 3.083, 5.677], [3.518, 8.055, 10.58], [8.044, 8.267, 13.515], [6.249, 7.796, 5.97], [5.566, 3.624, 6.926], [2.505, 5.14, 9.167], [7.805, 7.354, 12.123], [2.144, 1.522, 9.122], [2.477, 4.132, 6.445], [10.492, 2.224, 7.62], [8.276, 2.602, 11.968], [6.024, 8.68, 10.578], [4.147, 10.344, 9.448], [2.565, 6.315, 12.347], [5.664, 2.043, 7.238], [4.088, 3.887, 6.297], [4.992, 8.235, 8.297], [3.304, 1.042, 10.149], [6.736, 4.058, 5.877], [1.446, 5.038, 10.389], [9.41, 3.754, 5.694], [3.3, -0.359, 21.786], [8.194, -0.338, 19.717], [1.888, 4.898, 22.271], [5.243, 6.698, 12.019], [6.58, 4.687, 13.87], [8.509, 1.399, 23.75], [8.51, 8.395, 23.751], [2.198, 4.749, 20.1], [0.773, -0.352, 21.985], [6.024, 3.149, 21.986], [0.451, 8.399, 23.797], [9.445, 2.992, 16.714], [9.804, -0.353, 23.378], [5.16, 3.32, 19.055], [5.934, 1.709, 16.136], [1.889, 8.398, 22.271], [8.546, 2.803, 14.892], [8.51, 4.899, 23.753], [2.472, -0.022, 15.074], [8.761, 2.929, 19.725], [7.185, 1.471, 20.123], [4.023, 5.054, 14.859], [9.92, 3.946, 18.54], [5.05, 6.27, 18.789], [6.016, 1.572, 18.112], [5.394, 3.503, 15.003], [8.552, 6.642, 21.793], [3.259, 8.395, 23.744], [8.552, -0.357, 21.794], [0.45, 1.399, 23.798], [-0.154, -0.17, 17.489], [9.494, 9.011, 18.698], [3.162, 3.119, 19.461], [6.025, -0.35, 21.985], [3.299, 3.145, 21.787], [0.771, 3.148, 21.983], [4.552, 6.648, 23.372], [1.094, 6.805, 14.968], [7.14, 8.399, 22.278], [1.887, 1.399, 22.27], [10.284, 8.974, 16.016], [5.698, 1.398, 23.799], [7.621, 4.753, 20.086], [1.812, -0.149, 17.86], [6.624, 8.95, 13.923], [4.552, -0.353, 23.371], [9.804, 3.147, 23.377], [2.921, -0.359, 19.579], [2.196, 1.487, 20.164], [0.774, 6.647, 21.984], [6.025, 6.649, 21.987], [2.639, 1.394, 16.604], [4.552, 3.147, 23.372], [5.699, 4.897, 23.8], [1.798, 8.569, 20.15], [10.113, 6.934, 16.182], [4.3, 8.796, 19.164], [7.139, 1.399, 22.277], [3.257, 1.396, 23.741], [3.259, 4.899, 23.742], [0.452, 4.897, 23.797], [9.804, 6.647, 23.376], [5.456, 8.171, 16.539], [6.411, 4.895, 18.387], [3.301, 6.643, 21.786], [7.628, 2.987, 17.971], [7.616, 6.596, 17.936], [8.549, 3.146, 21.794], [7.139, 4.898, 22.279], [5.699, 8.4, 23.798], [6.015, 8.101, 18.378], [9.64, 1.11, 19.214], [8.853, 0.918, 16.703], [5.616, 6.783, 14.842], [4.031, 1.071, 18.258], [6.726, -0.341, 18.285], [6.051, 4.634, 16.472], [1.948, 4.444, 15.272], [0.701, 1.98, 16.398], [9.288, 6.629, 19.526], [9.935, 4.825, 15.822], [7.327, 8.351, 20.152], [3.55, 2.401, 15.029], [0.553, 6.681, 17.882], [2.76, 6.754, 19.149], [8.808, 4.704, 13.645], [1.058, 8.916, 13.836], [2.662, 3.322, 17.538], [4.135, 0.289, 13.594], [8.466, 7.061, 14.592], [7.784, 0.598, 14.795], [4.27, 2.333, 10.038]]}, "run_times": ["melt and quench of 2 cells with the learned potential PET-MAD, 64 runs (164 atoms): 2,375 to 5,383 s each on 4 vCPUs (AMD EPYC, Intel Xeon).", "r²SCAN relaxation, 128 runs (164 atoms): 133 to 978 s each on 16 vCPUs (AMD EPYC, Intel Xeon).", "HSE06 single point, 4 runs (164 atoms): 462 to 799 s each on 16 vCPUs (AMD EPYC, Intel Xeon)."]}